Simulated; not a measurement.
{"material": "amorphous Si₉₅Zr₅ oxynitride with 40% N", "nominal_atomic_percent": {"N": 25.0, "O": 37.5, "Si": 35.63, "Zr": 1.88}, "how_its_cells_were_made": "The learned potential PET-MAD-S 1.6 cooled 6 melts of about 104 atoms (starting temperature 3800 to 4100 K) at 84 to 90 K/ps, with its pressure corrected to DFT's, to 45% of their starting temperature, and then to 300 K in a few ps. VASP, in r²SCAN+rVV10 without spin, then relaxed each glass's atoms and volume at 0 K. Springs kept the hot anions from pairing. So fast a quench leaves more disorder than a real glass has, and the composition may really crystallise or unmix.", "cell": "Number 4 of 6. One cell's values scatter about the glass's.", "atoms_in_the_cell": {"N": 26, "O": 39, "Si": 37, "Zr": 2}, "structure": {"method": "A learned potential's quench, last relaxed in r²SCAN+rVV10 by our DFT code.", "cubic_cell_side_angstrom": 10.991, "positions_angstrom": {"N": [[5.99, 10.51, 8.7], [5.49, 0.55, 2.72], [8.94, 7.92, 6.33], [7.64, 3.64, 10.86], [3.48, 2.29, 5.67], [7.71, 10.26, 10.59], [9.47, 5.17, 4.69], [0.8, 9.49, 3.69], [5.15, 4.48, 0.53], [3.43, 9.42, 2.4], [2.24, 10.56, 10.97], [10.54, 3.61, 0.61], [5.21, 4.42, 6.54], [7.47, 6.03, 6.66], [9.25, 2.34, 5.86], [1.11, 5.92, 0.83], [3.68, 1.91, 0.85], [6.49, 5.29, 9.04], [0.33, 0.69, 1.74], [8.86, 1.44, 1.12], [3.53, 1.42, 9.04], [2.56, 3.86, 10.46], [6.5, 7.04, 0.12], [1.85, 7.06, 2.88], [9.06, 5.75, 10.05], [0.76, 3.44, 5.49]], "O": [[2.97, 4.4, 2.1], [7.87, 0.92, 3.86], [2.6, 3.72, 7.67], [9.67, 3.44, 8.44], [6.83, 2.78, 2.35], [7.73, 6.94, 3.79], [5.68, 6.18, 2.59], [3.78, 10.68, 7.09], [4.96, 3.38, 9.21], [2.93, 8.49, 4.94], [10.36, 0.4, 4.37], [10.29, 10.64, 10.54], [5.8, 8.8, 3.57], [6.0, 2.52, 4.75], [0.49, 8.77, 1.31], [3.96, 6.88, 7.13], [6.26, 8.63, 6.53], [4.83, 10.48, 0.5], [4.02, 8.55, 10.5], [10.09, 5.74, 7.32], [10.93, 9.79, 6.41], [8.79, 9.76, 8.21], [9.31, 9.91, 1.96], [8.48, 10.63, 5.93], [10.08, 6.99, 2.63], [2.97, 4.99, 5.39], [0.52, 4.98, 9.36], [5.11, 6.76, 4.97], [7.37, 3.39, 7.33], [8.59, 5.11, 1.88], [5.51, 1.63, 7.14], [1.18, 1.62, 10.32], [3.8, 6.65, 1.05], [7.31, 7.76, 8.78], [8.27, 1.25, 8.41], [1.8, 0.28, 5.47], [4.34, 10.63, 4.79], [10.12, 2.88, 3.26], [6.24, 1.55, 0.19]], "Si": [[8.72, 2.54, 7.5], [0.5, 10.45, 5.05], [10.91, 10.02, 2.32], [7.46, 6.45, 9.82], [9.36, 9.51, 6.72], [9.02, 4.56, 0.38], [6.53, 1.69, 3.5], [6.12, 7.18, 3.74], [10.3, 2.19, 1.77], [5.09, 2.77, 6.05], [4.26, 5.71, 6.0], [6.62, 4.79, 7.42], [3.41, 9.55, 0.64], [2.55, 5.96, 1.79], [4.79, 10.07, 3.3], [0.67, 0.28, 0.1], [5.06, 0.98, 1.13], [4.79, 0.59, 8.16], [10.27, 3.49, 4.84], [0.93, 4.5, 10.83], [3.65, 3.65, 0.8], [2.27, 3.59, 6.01], [7.72, 10.8, 8.92], [2.27, 8.58, 3.47], [7.42, 7.67, 7.1], [0.47, 7.19, 1.82], [8.97, 10.77, 0.57], [7.46, 2.34, 0.9], [10.04, 5.0, 8.74], [9.11, 6.17, 6.1], [6.09, 4.09, 10.16], [8.96, 0.89, 5.04], [8.95, 5.97, 3.22], [2.76, 1.16, 10.51], [3.32, 0.6, 5.7], [3.34, 3.21, 8.99], [5.35, 6.12, 1.01]], "Zr": [[5.98, 9.03, 10.27], [4.31, 8.64, 6.33]]}}, "density": {"method": "The volume that VASP's r²SCAN+rVV10 gave after the learned potential's quench.", "known_error": "It was 4% from the measured density (root mean square) in 45 oxide glasses and dense films.", "g_per_cm3": 2.76}, "thermal_conductivity": {"method": "Calculated by the harmonic theory of Allen and Feldman, in r²SCAN+rVV10 without spin, by our plane-wave PAW DFT code. That relaxed the cell's atoms again at its volume, to 0.003 eV/Å, and found its force constants by perturbation theory, at 500 eV and Γ. They were interpolated to 4×4×4 wavevectors, with the long-ranged forces of the Born charges. A mode's diffusivity sums its couplings to the others by the heat flux, and we gave that sum's delta function a Gaussian's standard deviation of 1.6 meV, which is four spacings of the lower half of the modes. The modes have Bose–Einstein statistics, and the structure is frozen at every temperature. Anharmonicity, the long free paths of sound waves, any electrons' heat and a film's interfaces are left out.", "known_error": "It usually reads low, and it failed its check on films. For about 55 bulk oxide glasses at room temperature, it gave a median 0.8 of the measured value, and 0.65 to 1.1 for eight in ten. About a quarter of those were measured as diffusivities, which we multiplied by our own heat capacities. For 19 oxide and nitride films the median was 0.8 too, but that range was 0.5 to 1.6, and it predicted the changes between one laboratory's films no better than assuming none. In–Zn and In–Ga–Zn oxides read 0.45 to 0.75, and no oxide of Hf or Zr could be checked. Other temperatures are nearly unchecked, and the cold values can be much lower still, as Si₃N₄'s was at 100 K.", "at_300_k_w_per_m_k": 1.05, "along_x_y_and_z_at_300_k_w_per_m_k": [1.11, 1.04, 0.98], "by_temperature_w_per_m_k": {"100 K": 0.441, "150 K": 0.666, "200 K": 0.83, "250 K": 0.952, "300 K": 1.05, "400 K": 1.17, "500 K": 1.25, "600 K": 1.3}}, "dielectric_response": {"method": "Perturbation theory in r²SCAN+rVV10 by our DFT code, on a shifted 2×2×2 mesh, with the ions' part from the harmonic modes at Γ. One soft mode can dominate that part in a cell.", "known_error": "These weren't themselves checked against measurements. In 356 oxide cells both constants were a median 2% above those of a method in VASP, whose static constant erred by about 25% against measured oxides. That one was 1.6 to 1.8 times too high for five of nine films with much La or Zr, and only 0.4 to 0.6 of the four highest measured constants, those of Nb₂O₅, SrTa₂O₆, LaLuO₃ and a bismuth borate.", "electronic_dielectric_constant": 2.99, "static_dielectric_constant": 6.16, "mean_born_charges_e": {"N": -2.21, "O": -1.86, "Si": 3.27, "Zr": 4.46}}, "run_times": ["r²SCAN+rVV10 relaxation, perturbation theory with a field and Allen–Feldman sums in our DFT code (104 atoms): 423 s on 16 vCPUs (AMD EPYC)."]}